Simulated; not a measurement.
{"series": "Exchange of hydroxide, oxide or water for Cl⁻, and a proton, to give M(V) with 1 × chloride, at a net charge of 0", "what_changes": "the element M", "about": "These values are gathered from the members' own records, and the series may have further members that aren't given here. A pair of members is compared in the methods that have both. The methods disagree on it if two put it in opposite orders, each by more than any stated margin, and it's otherwise too close to tell if one is within that margin. Signs are counted likewise. A percentage is null where the mean size is within the margin. Agreement between methods doesn't show that they're right.", "quantities": [{"quantity": "log₁₀ K of exchange, with 12 outer waters", "methods_and_checks": ["Single points in def2-TZVPD and SMD water, with any CCSD(T) in a local approximation (DLPNO) and near its basis limit, on B3LYP-D4's structures and vibrations of the lowest forms that a learned potential proposed, at 25 °C. Any CCSD(T) has ωB97M-V's outer waters. All methods share their arrangements, which scatter by about 6 kJ/mol a solute, so small differences between members may be chance. We found too few measured constants of this sort to check it. As a rough guide, this is the check of our binding constants. Against 553 binding constants that were measured, or follow from measured constants, ωB97M-V's values with 12 outer waters were 2.5 powers of ten off on average (50% of their mean size), with a mean error of +1.8.", {"for": ["V", "Nb", "Ta"], "about": "The local approximation can err more for a metal's oxo ions than for other species. On seven such reactions it was within 0.04 eV of canonical CCSD(T) for four, and off by 1.0, 2.2 and 2.3 powers of ten for the rest, the last being for HMnO₄'s pKa with no outer waters, which it puts at −2.0 against the canonical −4.3 (about 50% off)."}], "members": [{"member": "V", "note": "[VO(OH)₃] + Cl⁻ + H₂O + H⁺ ⇌ [VO₂Cl(H₂O)₃]. Its record lists a doubt.", "ωB97M-V": -2.6, "PBE0-D3(BJ)": -7.5}, {"member": "Nb", "note": "[NbO(OH)₃(H₂O)₂] + Cl⁻ + H⁺ ⇌ [NbOCl(OH)₂(H₂O)₂] + H₂O.", "ωB97M-V": -0.7, "PBE0-D3(BJ)": -0.8, "r²SCAN-D4": -2.8, "CCSD(T)": 1.3}, {"member": "Mo", "note": "[MoO(OH)₃(H₂O)] + Cl⁻ + H⁺ ⇌ [MoOCl(OH)₂(H₂O)₂].", "ωB97M-V": 1.8, "PBE0-D3(BJ)": -0.8, "r²SCAN-D4": -0.6}, {"member": "Ta", "note": "[TaO(OH)₃(H₂O)₂] + Cl⁻ + H⁺ ⇌ [TaCl(OH)₄(H₂O)] + H₂O.", "ωB97M-V": 0.0, "PBE0-D3(BJ)": -0.5, "r²SCAN-D4": -0.6}, {"member": "W", "note": "[WO(OH)₃(H₂O)₂] + Cl⁻ + H⁺ ⇌ [WOCl(OH)₂(H₂O)₂] + H₂O.", "ωB97M-V": 0.4, "PBE0-D3(BJ)": -0.5, "r²SCAN-D4": -1.6}]}, {"quantity": "log₁₀ K of exchange, with no outer waters", "methods_and_checks": ["Single points in def2-TZVPD and SMD water, with any CCSD(T) in a local approximation (DLPNO) and near its basis limit, on B3LYP-D4's structures and vibrations of the lowest forms that a learned potential proposed, at 25 °C. Each species' form was chosen by ωB97M-V, allowing for outer waters, and so needn't be its lowest without them, or in another method. We found too few measured constants of this sort to check it. As a rough guide, this is the check of our binding constants. Against 553 binding constants that were measured, or follow from measured constants, ωB97M-V's values with no outer waters were 9.3 powers of ten off on average (185% of their mean size), with a mean error of +9.3.", {"for": ["V", "Nb", "Ta"], "about": "The local approximation can err more for a metal's oxo ions than for other species. On seven such reactions it was within 0.04 eV of canonical CCSD(T) for four, and off by 1.0, 2.2 and 2.3 powers of ten for the rest, the last being for HMnO₄'s pKa with no outer waters, which it puts at −2.0 against the canonical −4.3 (about 50% off)."}], "members": [{"member": "V", "note": "[VO(OH)₃] + Cl⁻ + H₂O + H⁺ ⇌ [VO₂Cl(H₂O)₃]. Its record lists a doubt.", "ωB97M-V": -1.9, "PBE0-D3(BJ)": -0.8, "r²SCAN-D4": -0.3, "LC-ωPBE-D3(BJ)": 0.2}, {"member": "Nb", "note": "[NbO(OH)₃(H₂O)₂] + Cl⁻ + H⁺ ⇌ [NbOCl(OH)₂(H₂O)₂] + H₂O.", "ωB97M-V": 6.7, "PBE0-D3(BJ)": 10.0, "r²SCAN-D4": 8.6, "LC-ωPBE-D3(BJ)": 10.1, "CCSD(T)": 10.4}, {"member": "Mo", "note": "[MoO(OH)₃(H₂O)] + Cl⁻ + H⁺ ⇌ [MoOCl(OH)₂(H₂O)₂].", "PBE0-D3(BJ)": 9.2, "r²SCAN-D4": 8.8, "LC-ωPBE-D3(BJ)": 9.5}, {"member": "Ta", "note": "[TaO(OH)₃(H₂O)₂] + Cl⁻ + H⁺ ⇌ [TaCl(OH)₄(H₂O)] + H₂O.", "ωB97M-V": 7.3, "PBE0-D3(BJ)": 10.5, "r²SCAN-D4": 9.4, "LC-ωPBE-D3(BJ)": 11.0}, {"member": "W", "note": "[WO(OH)₃(H₂O)₂] + Cl⁻ + H⁺ ⇌ [WOCl(OH)₂(H₂O)₂] + H₂O.", "ωB97M-V": 7.9, "PBE0-D3(BJ)": 11.4, "r²SCAN-D4": 10.1, "LC-ωPBE-D3(BJ)": 11.3}]}, {"quantity": "the product's shortest bond from the centre to that ligand, in Å", "methods_and_checks": ["B3LYP-D4 in C-PCM water, with no outer waters. Each species' form was chosen by ωB97M-V, allowing for outer waters, and so needn't be its lowest without them, or in another method."], "members": [{"member": "V", "note": "In [VO₂Cl(H₂O)₃].", "B3LYP-D4": 2.32}, {"member": "Nb", "note": "In [NbOCl(OH)₂(H₂O)₂].", "B3LYP-D4": 2.481}, {"member": "Mo", "note": "In [MoOCl(OH)₂(H₂O)₂].", "B3LYP-D4": 2.431}, {"member": "Ta", "note": "In [TaCl(OH)₄(H₂O)].", "B3LYP-D4": 2.531}, {"member": "W", "note": "In [WOCl(OH)₂(H₂O)₂].", "B3LYP-D4": 2.437}]}]}